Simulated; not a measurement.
{"formula": "BiSbCl", "space_group": "C2/m", "property": "relaxed structure and formation energy", "method": {"name": "r²SCAN+rVV10", "program": "dft", "known_error": "On layered crystals in our tests, it missed measured formation enthalpies by 0.08 eV per atom and volumes by 1.9% on average. Its competing phases and elements may have used any of our builds. Put on one zero, their energies agreed within 0.13 meV per atom in nine of ten, but about one magnetic run in fifty ended in another state."}, "notes": ["A learned potential took the relaxation's first steps, and DFT finished it. No distortion of lower symmetry was looked for, except any that an order of spins or orbitals brings, so the crystal may be unstable against one.", "The values with spin–orbit coupling rest on a further run, with no atom moved. All the others leave it out. In our tests on four compounds of Pb, formation energies lay 0.12 eV per atom below measured enthalpies on average without the coupling, and 0.03 below with it.", "The hull is built from a list of measured and predicted phases of these elements, in the same method. Most of those were relaxed by a learned potential and then loosely by DFT, which in a few left the potential's cell as it was.", "Without spin–orbit coupling, which lowers free atoms of Tl, Pb, Bi and Po, the cohesive energy is too high.", "The formation energy is relative to rhombohedral Bi, rhombohedral Sb and Cl₂ molecules.", "Our list of phases has no other structure of this formula, so none was compared.", "Its two gaps alone don't show whether spin–orbit coupling has inverted the bands.", "Without spin–orbit coupling, the gap in r²SCAN+rVV10 of a compound of Pb, Bi or Po can be far wider than the real one, as it is in PbTe and Bi₂Te₃.", "With spin–orbit coupling a gap in r²SCAN+rVV10 is usually too narrow, unless the bands are inverted, so it needn't be nearer the real one than the gap without."], "caution": "Some of these results are doubtful; see the notes after them.", "values": {"formation_energy_eV_per_atom": -0.526, "energy_above_hull_meV_per_atom": null, "cohesive_energy_eV_per_atom": 2.74, "band_gap_eV": 0.57, "gap_is_direct": false, "least_direct_gap_eV": 0.83, "density_g_per_cm3": 6.78, "volume_Å3_per_atom": 29.9, "magnetic_order": "none", "formation_energy_with_spin_orbit_eV_per_atom": -0.485, "band_gap_with_spin_orbit_eV": 0.37, "least_direct_gap_with_spin_orbit_eV": 0.45, "dimensions_of_bonding": 2, "is_polar": false, "nearest_neighbours_Å": {"Bi–Cl": 2.78, "Sb–Sb": 2.79}, "neighbours": {"Bi": "3 Cl (1 at 2.78 and 2 at 3.31 Å) and 3 Sb (2 at 2.97 and 1 at 3.17 Å) [2 more Cl at 3.72 Å]", "Sb": "1 Sb at 2.79 Å and 3 Bi (2 at 2.97 and 1 at 3.17 Å)", "Cl": "3 Bi (1 at 2.78 and 2 at 3.31 Å)"}, "lowest_mixture_of_other_formulas": null, "energy_above_that_mixture_meV_per_atom": null}, "structure": {"cell": {"a": 11.199, "b": 4.383, "c": 8.656, "beta": 122.41}, "sites": [["Bi", "4i", 0.2086, 0, 0.2168], ["Sb", "4i", 0.1319, 0, 0.5197], ["Cl", "4i", 0.4081, 0, 0.1199]], "relaxed_in": "r²SCAN+rVV10", "before_relaxation": {"source": "a calculated one from the Alexandria database", "space_group": "C2/m", "cell": {"a": 11.491, "b": 4.404, "c": 8.821, "beta": 120.45}, "sites": [["Bi", "4i", 0.2226, 0, 0.223], ["Sb", "4i", 0.1298, 0, 0.5157], ["Cl", "4i", 0.4069, 0, 0.1154]]}}, "notes_on_the_results": {"notes": ["With a gap as narrow as this crystal's, r²SCAN+rVV10 can put the wrong valley lowest, as it does in Ge.", "Through its 3 Cl, Bi shares edges with 2 Bi, and corners with 2 Bi (Bi–Cl–Bi 83°). That count leaves out Sb.", "The strongest bonds, judged by their lengths, form layers, and the shortest contact between those is Bi–Cl at 3.31 Å.", "No moments survive from a start with parallel spins.", "The band gap is indirect, from the zone-boundary point k = (1, 0, −0.5) to a point near k = (0.9, 0, −0.13). At their nearest, the two edges' k-points lie 0.29 Å⁻¹ apart. The least direct gap lies at a point near k = (0.93, 0, −0.19). Here k is in the reciprocal axes of the conventional cell."]}, "run_times": {"relaxation_and_ground_state": ["The learned potential PET-MAD, first guess at the structure, which DFT may not use (6 atoms): 14 s on 4 vCPUs (AMD EPYC).", "r²SCAN+rVV10 single point, 2 runs (6 atoms): 7 s (72 k-points) and 11 s (60 k-points, spin-polarised) on 4 vCPUs (Intel Xeon).", "r²SCAN+rVV10 relaxation, 2 runs (6 atoms): 11 s (240 k-points, 6 steps) and 18 s (108 k-points, 10 steps) on 16 vCPUs (Intel Xeon).", "r²SCAN+rVV10 single point with band energies (6 atoms, 160 k-points, bands at 224 k-points): 22 s on 16 vCPUs (Intel Xeon).", "r²SCAN+rVV10 single point with band energies, 2 runs (6 atoms, 160 k-points): 16 s (bands at 51 k-points) and 22 s (bands at 22 k-points) on 4 vCPUs (Intel Xeon).", "r²SCAN+rVV10+SOC single point with band energies, 2 runs (6 atoms, 72 k-points): 11 s (with a search for the band edges over many further k-points) and 28 s (bands at 14 k-points) on 16 vCPUs (Intel Xeon).", "Together these used 29 vCPU-minutes."]}}